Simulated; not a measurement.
{"formula": "Hg3GeSe2F6", "space_group": "P-3m1", "property": "effective masses", "method": {"name": "r²SCAN+rVV10 without spin–orbit coupling or phonons, as the bare bands' conductivity masses, averaged over each edge's carriers at 300 K", "program": "The DFT code and BoltzTraP2 26.3.1", "known_error": "In our tests against HSE06 with spin–orbit coupling, r²SCAN's mean masses were 8% off for the electrons of 12 semiconductors and 13% off for the holes of nine, which were mostly too light."}, "notes": ["A carrier's mass is the harmonic mean over directions.", "The distance to the next band is the least at one k-point, among the states within 0.1 eV of the edge.", "Spin–orbit coupling on its heavy atoms can change the masses markedly.", "Coordinates of k are in the reciprocal axes of the conventional cell.", "The remaining notes are on the crystal's structure and ground state.", "The gap of a halide in r²SCAN+rVV10 is typically 25 to 35% too narrow, by our tests."], "caution": "The crystal's structure or ground state is in some doubt; see the notes after the results.", "values": {"electron_mass_mₑ": 0.65, "electron_masses_by_direction_mₑ": {"in the ab plane": 0.54, "along c": 1.1}, "electron_density_of_states_mass_mₑ": 0.74, "effective_density_of_conduction_states_at_300_K_per_cm3": 1.6e+19, "conduction_bottom_at": "Γ", "distance_to_the_next_conduction_band_eV": 1.55, "hole_mass_mₑ": 2.6, "hole_masses_by_direction_mₑ": {"in the ab plane": 2.4, "along c": 3.0}, "hole_density_of_states_mass_mₑ": 9.7, "effective_density_of_valence_states_at_300_K_per_cm3": 7.5e+20, "valence_top_at": "near k = (0.44, 0.11, 0)", "distance_to_the_next_valence_band_eV": 0.0}, "structure": {"cell": {"a": 7.517, "c": 4.511}, "sites": [["Hg", "3e", 0.5, 0, 0], ["Ge", "1b", 0, 0, 0.5], ["Se", "2d", "1/3", "2/3", 0.2661], ["F", "6i", 0.1143, 0.8857, 0.2744]], "relaxed_in": "r²SCAN+rVV10", "starting_structure": "a calculated one, made by putting other elements into a structure from the Materials Project or the Crystallography Open Database and relaxing it with the learned potential PET-OMat"}, "ground_state": {"method": "r²SCAN+rVV10", "program": "dft", "energy_above_hull_meV_per_atom": 59, "magnetic_order": "none"}, "notes_on_the_results": {"notes": ["The remaining notes are on the crystal's structure and ground state.", "The crystal lies 59 meV per atom above another structure of this formula, one from Alexandria in space group C2/m."]}, "run_times": {"this_property": ["r²SCAN+rVV10 single point with band energies, 3 runs (12 atoms, 36 k-points): from 11 s (bands at 1 k-point) to 20 s (bands at 47 k-points) on 4 vCPUs (Intel Xeon), summing to 49 s.", "r²SCAN+rVV10 single point with band energies, 4 runs (12 atoms, 36 k-points): from 8 s (bands at 271 k-points) to 24 s (bands at 211 k-points) on 16 vCPUs, summing to 51 s.", "BoltzTraP2, band interpolation and Boltzmann transport (12 atoms, 6 bands, 520 irreducible k-points): 15 s on 4 vCPUs (AMD EPYC).", "Together these used 18 vCPU-minutes."]}}